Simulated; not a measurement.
{"formula": "Rb2KTlF6", "space_group": "C2/m", "property": "orbital make-up of the electronic states", "method": {"name": "r²SCAN, with Löwdin's projections of the states", "program": "our DFT code", "known_error": "In our tests on 61 crystals, our DFT code and VASP agreed within 0.05 eV on a centre and 1 point on a share nine times in ten, but another choice of orbitals often changes a share by 10 to 60% of itself, and typically moves a centre by 0.1 eV, or by 0.3 for an early metal's d and 0.7 for a metal's p."}, "notes": ["Our DFT code projects the states on free atoms' orbitals, made orthogonal by Löwdin's method, and our own script averages over energy, so counts and shares are approximate.", "A shell's centre is the mean energy of the middle 80% of its filled states, over all its element's atoms, and its marks are the means around their 10% and 90% points. Its count includes its share of the bonds, so a formally empty shell has one too.", "What a shell has below the lowest energy that is counted, as in the 2s bands of N, O and F, is left out, so its count can be short.", "Energies are from the valence-band top, and states are counted down to −12 eV, or −17 for Rb 4p, K 3p and Tl 6s. A shell may have gaps between its marks, so its centre is a mean and needn't be a level. Weight in a distant band can pull a mark far out, and the centre too.", "The shares of the highest filled and the lowest empty state are means over any states that are degenerate with them. Those within 0.3 eV can differ, since a flatter band nearby can outweigh that state.", "The rest of the states lies in shells that aren't named, such as most elements' outer s, or in no orbital, as between the atoms. At the lowest empty state it is so large that the named shells are a poor description. Most metals' empty p shells aren't projected on, so their neighbours' counts and shares take in part of that weight.", "These states are calculated without spin–orbit coupling, which would split Rb 4p and Tl 6p.", "The remaining notes are on the crystal's structure and ground state.", "The gap of a halide in r²SCAN is typically 25 to 35% too narrow, by our tests."], "values": {"filled_shells": {"Rb 4p": {"electrons_per_atom": 6.0, "centre_eV": -7.19, "lower_mark_eV": -7.3, "upper_mark_eV": -7.1}, "K 3p": {"electrons_per_atom": 6.0, "centre_eV": -9.35, "lower_mark_eV": -9.4, "upper_mark_eV": -9.2}, "Tl 6s": {"electrons_per_atom": 0.6, "centre_eV": -4.11, "lower_mark_eV": -4.2, "upper_mark_eV": -4.1}, "Tl 6p": {"electrons_per_atom": 0.5, "centre_eV": -1.98, "lower_mark_eV": -4.0, "upper_mark_eV": -1.6}, "F 2p": {"electrons_per_atom": 5.7, "centre_eV": -1.0, "lower_mark_eV": -2.5, "upper_mark_eV": -0.3}}, "shares_within_0.3_eV_of_the_valence_band_top_percent": {"F 2p": 89, "the rest": 11}, "shares_within_0.3_eV_of_the_conduction_band_bottom_percent": {"Tl 6s": 37, "F 2p": 26, "the rest": 36}, "shares_of_the_highest_filled_state_percent": {"F 2p": 89, "the rest": 11}, "shares_of_the_lowest_empty_state_percent": {"Tl 6s": 33, "F 2p": 23, "the rest": 44}}, "structure": {"cell": {"a": 11.136, "b": 6.433, "c": 6.626, "beta": 124.48}, "sites": [["Rb", "4i", 0.2454, 0, 0.7342], ["K", "2a", 0, 0, 0], ["Tl", "2d", 0, 0.5, 0.5], ["F", "4i", 0.2751, 0, 0.1834], ["F", "8j", 0.054, 0.2641, 0.3294]], "relaxed_in": "r²SCAN", "starting_structure": "a calculated one from the Alexandria database"}, "ground_state": {"method": "r²SCAN", "program": "our DFT code", "energy_above_hull_meV_per_atom": 0, "magnetic_order": "none"}, "notes_on_the_results": {"notes": ["The highest energy at which Rb 4p holds most of the states is −7.07 eV, and the next band begins 2.85 eV above that. The highest energy at which K 3p holds most of the states is −9.27 eV, and the next band begins 1.05 eV above that."]}, "run_times": {"this_property": ["Our DFT code, r²SCAN single point with density of states (10 atoms, 6×6×6 k-mesh, 12×12×12 k-mesh for the density of states): 15 s on 16 vCPUs (AMD EPYC)."]}}